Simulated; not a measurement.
{"material": "amorphous SiO₂/largely crystalline HfO₂ with an oxide layer of 50% Be and 50% V", "family": "dipole layers between amorphous silica and largely crystalline hafnia", "design": {"dopant": "V", "codopant": "Be", "share": 50}, "added_cations_1e14_per_cm2": {"Be": 3.63, "V": 3.63}, "method": "Learned potentials made this structure. NEP89 quenched the two films, and PET-MAD relaxed them, and then, with every mass set to 25 u, melted the middle of the stack at 5000 K, held it at 3200 K for 4.5 ps, cooled it to 1400 K in 9 ps and then to 100 K, and relaxed it. r²SCAN at 500 eV (PAW, Γ point, dipole correction) then relaxed it for up to 12 steps, towards 0.12 eV/Å. Atoms tagged 0 stayed where the potentials put them, and those tagged 2 moved as one body. The undoped stacks' and crystalline oxides' values were calculated beforehand in the DFT code, with the same PAW files. A threshold shift is the vacuum step of a blank, which is the same stack with a layer of HfO₂, less this stack's.", "check_against_measurements": "This method missed its check: for six elements, differences between mean shifts were 0.32 V off, where 0.25 was allowed and predicting no change gives 0.44. That supports a large change's direction, and not its size. The other quantities are unchecked. No measured shift was compared for Be. No measured shift was compared for V.", "limits": "There is no silicon channel, gate metal or fixed charge, and the layer was put at the interface by hand. The potentials have no explicit long-range electrostatics. PET-MAD's energies favour large dipoles more than r²SCAN's do, so it probably exaggerates differences between layers. The slab's free faces can set its gap. The melt's height is fixed by an assumed volume for each oxide, which the added thickness mostly repeats.", "note": "This is one small glass. Its step scatters from glass to glass by 0.6 to 1.2 V, depending on the layer, so only the mean of many is a prediction. A state's shares are as the DFT code divides it among the atoms, and another division would give other shares.", "zero_of_the_shifts": "The blank only adds HfO₂ to HfO₂, which should shift nothing, yet its vacuum step lies 0.26 ± 0.05 V from that of the stack with no layer, for an unknown cause. So the zero of these shifts is unsure by about that much, and those from the blank were mostly more negative than the measured ones.", "threshold_shift_of_all_cells_V": {"mean": 0.004, "standard_error": 0.084, "cells": 123, "mean_from_the_stack_with_no_layer": 0.261}, "r2SCAN": {"vacuum_step_hafnia_less_silica_eV": -1.661, "slab_gap_eV": 1.805, "highest_filled_state_shares": {"O": 0.94, "Si": 0.03, "Hf": 0.0, "V": 0.0, "Be": 0.02}, "lowest_empty_state_shares": {"O": 0.23, "Si": 0.01, "Hf": 0.0, "V": 0.74, "Be": 0.02}, "threshold_shift_V": -0.283, "largest_force_left_eV_per_angstrom": 0.11, "dopants": {"Be": {"effective_coordination_number": 3.1, "oxygen_bond_angstrom": 1.564, "share_of_its_oxygens_on_Si": 0.38, "share_of_its_oxygens_on_Hf": 0.62}, "V": {"effective_coordination_number": 3.79, "oxygen_bond_angstrom": 1.709, "share_of_its_oxygens_on_Si": 0.25, "share_of_its_oxygens_on_Hf": 0.62}}, "Si_O_Si_bridges": 42, "oxygens_on_one_Si": 12, "O_O_bonds": 0}, "structure_from_the_learned_potentials": {"cell_angstrom": [10.5, 10.5, 29.0], "elements": "O O O O O Si Si O Si Si Si Si O O O O O O Si O O O Si O Si Si O Si Si O O O O O O Si O O O O Si O O O O Si Si Si O O O Si Si Si O O O O O O O Si O O O Si O O Si Si O O Hf Hf O Hf Hf O Hf O O O O O Hf O O O O Hf O O Hf Hf Hf Hf Hf O Hf O O Hf Hf O O O O O O O O Hf O O Hf O Hf O O O O O Hf O O Hf O O O O O Hf O O O O Hf O Hf O O O Hf O O O V O Be O O O V O O Be O O Be O V O O O V Be", "tags": "1110001010101101001111000100110001011100111010110101001111011100011100002121211222111211111221211111222121112222222222212111111221222111211212221111111111111111111111", "positions_angstrom": [[7.148, 0.376, 10.005], [0.896, 7.979, 9.418], [5.598, 8.606, 14.084], [3.056, 2.138, 5.388], [9.836, 2.84, 7.681], [6.588, 8.017, 8.638], [6.912, 2.729, 16.146], [6.633, 6.939, 7.433], [2.512, 8.195, 9.292], [5.746, 5.693, 6.945], [4.701, 2.627, 11.362], [9.728, 3.36, 6.126], [9.499, 10.221, 10.753], [5.575, 1.415, 11.99], [7.892, 8.933, 8.483], [0.346, 9.461, 12.951], [4.562, 0.267, 6.555], [6.863, 2.815, 7.621], [7.662, 6.575, 10.929], [2.567, 0.062, 10.868], [2.385, 4.837, 13.004], [6.529, 7.316, 10.068], [1.737, 2.535, 6.222], [1.404, 1.349, 7.298], [3.181, 6.99, 6.801], [0.207, 6.569, 9.9], [0.522, 5.616, 8.63], [4.098, 9.515, 7.422], [7.003, 8.52, 13.344], [1.773, 9.076, 15.305], [2.936, 9.624, 8.574], [5.341, 8.984, 8.311], [10.031, 4.957, 6.252], [9.058, 0.904, 13.295], [1.696, 6.51, 6.4], [10.076, 0.245, 12.274], [3.072, 8.037, 10.797], [1.524, 7.222, 13.485], [3.284, 7.019, 8.436], [5.412, 4.876, 8.307], [3.457, 9.412, 11.553], [0.852, 1.798, 9.659], [3.619, 7.045, 16.14], [1.871, 3.975, 6.99], [3.095, 2.497, 11.16], [6.883, 3.196, 6.026], [1.119, 5.802, 12.839], [1.821, 1.483, 10.922], [3.531, 8.483, 6.299], [4.957, 6.05, 13.309], [0.426, 2.668, 5.266], [1.601, 8.795, 13.733], [5.512, 3.273, 8.421], [0.095, 1.511, 8.253], [9.103, 6.764, 10.251], [1.619, 5.339, 16.932], [0.848, 5.966, 11.23], [7.303, 7.114, 12.475], [6.562, 4.777, 5.896], [5.006, 9.61, 11.177], [7.236, 9.748, 12.348], [8.54, 10.198, 9.384], [9.449, 0.382, 8.156], [4.343, 6.039, 6.221], [8.344, 2.953, 5.418], [6.276, 0.09, 11.353], [5.432, 2.892, 9.959], [3.042, 9.319, 13.109], [0.892, 5.282, 7.092], [4.426, 1.811, 6.179], [4.299, 2.592, 7.602], [5.72, 2.302, 5.331], [7.353, 1.727, 23.304], [0.157, 4.269, 18.965], [2.1, 0.583, 23.723], [3.916, 8.468, 19.53], [3.853, 1.734, 23.304], [5.555, 9.622, 20.129], [7.239, 8.229, 19.579], [2.098, 5.837, 23.731], [0.35, 2.987, 21.725], [9.1, 8.277, 23.673], [7.711, 6.501, 18.8], [2.468, 7.222, 18.745], [3.588, 3.277, 19.435], [5.605, 0.583, 23.727], [10.128, 1.182, 18.832], [8.181, 8.446, 14.464], [5.548, 2.72, 15.201], [0.886, 2.373, 16.309], [6.381, 7.776, 16.477], [0.348, 5.512, 21.917], [3.848, 6.987, 23.301], [8.891, 0.227, 17.626], [9.101, 9.645, 22.195], [5.694, 0.661, 18.6], [0.423, 8.068, 19.506], [5.509, 4.178, 20.003], [6.154, 5.311, 18.513], [8.962, 3.848, 19.986], [9.098, 5.835, 23.734], [0.35, 1.73, 23.304], [5.602, 9.648, 22.198], [4.336, 9.425, 17.798], [5.6, 5.839, 23.731], [1.689, 2.79, 18.301], [8.795, 6.212, 16.049], [2.056, 4.382, 20.097], [7.353, 0.262, 21.906], [5.6, 3.025, 23.678], [9.101, 3.022, 23.687], [2.1, 9.651, 22.195], [2.097, 8.278, 23.667], [0.35, 8.238, 21.714], [7.351, 6.984, 23.303], [0.35, 0.265, 21.909], [9.1, 4.394, 22.212], [7.36, 2.985, 21.725], [5.597, 8.279, 23.673], [5.332, 7.094, 19.318], [3.851, 8.239, 21.715], [4.372, 0.265, 15.493], [9.319, 4.473, 15.062], [6.914, 1.795, 19.502], [2.762, 2.689, 15.419], [1.594, 0.686, 18.863], [7.113, 1.302, 16.936], [7.355, 8.234, 21.717], [3.849, 5.511, 21.918], [9.86, 0.925, 16.016], [3.854, 0.265, 21.911], [5.6, 4.399, 22.209], [2.102, 3.024, 23.679], [0.006, 6.226, 19.099], [3.499, 1.271, 19.521], [1.954, 0.659, 16.91], [0.349, 6.986, 23.301], [0.702, 9.377, 17.951], [4.638, 8.739, 15.826], [9.099, 0.578, 23.725], [9.148, 9.0, 19.944], [7.352, 5.511, 21.917], [2.098, 4.398, 22.208], [3.852, 2.987, 21.722], [4.574, 2.187, 17.566], [8.141, 2.77, 15.093], [2.93, 6.121, 17.417], [7.322, 4.905, 14.085], [7.764, 2.83, 20.205], [10.064, 3.821, 17.028], [7.189, 5.053, 11.249], [6.854, 4.035, 17.108], [6.314, 5.183, 12.833], [7.156, 9.762, 18.285], [4.926, 3.882, 12.4], [1.345, 9.755, 16.559], [10.244, 5.347, 13.566], [9.011, 8.75, 16.96], [9.337, 1.689, 14.58], [0.037, 2.903, 14.606], [4.167, 1.902, 15.897], [4.09, 4.91, 17.974], [2.064, 9.458, 20.08], [0.752, 1.385, 12.11], [8.069, 7.72, 16.048], [3.83, 4.946, 12.949]]}, "structure_after_r2SCAN": {"cell_angstrom": [10.5, 10.5, 29.0], "elements": "O O O O O Si Si O Si Si Si Si O O O O O O Si O O O Si O Si Si O Si Si O O O O O O Si O O O O Si O O O O Si Si Si O O O Si Si Si O O O O O O O Si O O O Si O O Si Si O O Hf Hf O Hf Hf O Hf O O O O O Hf O O O O Hf O O Hf Hf Hf Hf Hf O Hf O O Hf Hf O O O O O O O O Hf O O Hf O Hf O O O O O Hf O O Hf O O O O O Hf O O O O Hf O Hf O O O Hf O O O V O Be O O O V O O Be O O Be O V O O O V Be", "tags": "1110001010101101001111000100110001011100111010110101001111011100011100002121211222111211111221211111222121112222222222212111111221222111211212221111111111111111111111", "positions_angstrom": [[7.17, 0.385, 9.992], [0.911, 7.965, 9.466], [5.63, 8.524, 14.008], [3.056, 2.138, 5.388], [9.836, 2.84, 7.681], [6.588, 8.017, 8.638], [6.974, 2.572, 16.083], [6.633, 6.939, 7.433], [2.522, 8.191, 9.3], [5.746, 5.693, 6.945], [4.727, 2.572, 11.357], [9.728, 3.36, 6.126], [9.515, 10.168, 10.727], [5.658, 1.409, 12.0], [7.892, 8.933, 8.483], [0.389, 9.37, 12.867], [4.562, 0.267, 6.555], [6.863, 2.815, 7.621], [7.663, 6.521, 10.9], [2.486, -0.026, 10.871], [2.43, 4.76, 12.993], [6.542, 7.319, 10.07], [1.737, 2.535, 6.222], [1.404, 1.349, 7.298], [3.181, 6.99, 6.801], [0.223, 6.543, 9.914], [0.522, 5.616, 8.63], [4.098, 9.515, 7.422], [7.041, 8.442, 13.29], [1.739, 8.981, 15.265], [2.936, 9.624, 8.574], [5.341, 8.984, 8.311], [10.031, 4.957, 6.252], [9.077, 0.761, 13.304], [1.696, 6.51, 6.4], [10.095, 0.165, 12.247], [3.124, 8.004, 10.785], [1.586, 7.151, 13.44], [3.284, 7.019, 8.436], [5.412, 4.876, 8.307], [3.459, 9.384, 11.548], [0.852, 1.79, 9.66], [3.652, 6.913, 16.016], [1.871, 3.975, 6.99], [3.125, 2.387, 11.172], [6.883, 3.196, 6.026], [1.17, 5.726, 12.82], [1.811, 1.431, 10.921], [3.531, 8.483, 6.299], [5.003, 5.973, 13.339], [0.426, 2.668, 5.266], [1.62, 8.72, 13.69], [5.512, 3.273, 8.421], [0.095, 1.511, 8.253], [9.114, 6.715, 10.251], [1.689, 5.151, 16.782], [0.868, 5.898, 11.22], [7.321, 7.024, 12.45], [6.562, 4.777, 5.896], [4.987, 9.661, 11.138], [7.253, 9.652, 12.268], [8.549, 10.187, 9.373], [9.449, 0.382, 8.156], [4.343, 6.039, 6.221], [8.344, 2.953, 5.418], [6.301, 0.07, 11.335], [5.427, 2.867, 9.949], [3.07, 9.277, 13.109], [0.892, 5.282, 7.092], [4.426, 1.811, 6.179], [4.299, 2.592, 7.602], [5.72, 2.302, 5.331], [7.399, 1.565, 23.223], [0.207, 4.123, 18.918], [2.146, 0.422, 23.642], [3.963, 8.306, 19.442], [3.898, 1.572, 23.223], [5.589, 9.476, 20.046], [7.277, 8.078, 19.502], [2.143, 5.675, 23.65], [0.396, 2.825, 21.644], [9.146, 8.115, 23.592], [7.758, 6.366, 18.716], [2.514, 7.084, 18.598], [3.644, 3.149, 19.351], [5.651, 0.421, 23.646], [10.184, 1.089, 18.808], [8.217, 8.359, 14.409], [5.614, 2.573, 15.137], [0.96, 2.272, 16.248], [6.424, 7.653, 16.391], [0.393, 5.35, 21.836], [3.894, 6.825, 23.22], [8.969, 0.089, 17.608], [9.146, 9.483, 22.114], [5.749, 0.513, 18.523], [0.463, 7.928, 19.422], [5.571, 4.044, 19.92], [6.211, 5.171, 18.428], [8.992, 3.719, 19.912], [9.144, 5.673, 23.653], [0.395, 1.568, 23.223], [5.647, 9.486, 22.117], [4.398, 9.272, 17.724], [5.646, 5.677, 23.65], [1.742, 2.668, 18.248], [8.828, 6.09, 15.99], [2.123, 4.256, 20.022], [7.398, 0.1, 21.825], [5.645, 2.863, 23.597], [9.147, 2.86, 23.606], [2.145, 9.489, 22.114], [2.143, 8.116, 23.586], [0.395, 8.076, 21.633], [7.396, 6.822, 23.222], [0.395, 0.103, 21.828], [9.146, 4.232, 22.131], [7.405, 2.823, 21.644], [5.642, 8.118, 23.592], [5.378, 6.942, 19.251], [3.897, 8.077, 21.634], [4.415, 0.136, 15.434], [9.372, 4.352, 15.028], [6.97, 1.649, 19.422], [2.825, 2.567, 15.338], [1.646, 0.566, 18.811], [7.173, 1.148, 16.868], [7.401, 8.072, 21.636], [3.895, 5.349, 21.837], [9.935, 0.806, 15.998], [3.899, 0.103, 21.83], [5.646, 4.237, 22.128], [2.148, 2.863, 23.598], [0.069, 6.082, 19.027], [3.547, 1.143, 19.447], [2.011, 0.553, 16.861], [0.394, 6.824, 23.22], [0.705, 9.296, 17.899], [4.67, 8.61, 15.747], [9.145, 0.416, 23.644], [9.191, 8.856, 19.86], [7.398, 5.349, 21.836], [2.143, 4.236, 22.126], [3.898, 2.825, 21.641], [4.622, 2.054, 17.495], [8.208, 2.636, 15.047], [2.972, 5.973, 17.283], [7.387, 4.777, 14.022], [7.804, 2.692, 20.131], [10.115, 3.708, 16.984], [7.158, 5.003, 11.187], [6.908, 3.882, 17.037], [6.344, 5.107, 12.808], [7.219, 9.621, 18.226], [4.933, 3.832, 12.379], [1.335, 9.683, 16.505], [10.31, 5.267, 13.572], [9.061, 8.612, 16.915], [9.398, 1.565, 14.568], [0.093, 2.779, 14.56], [4.222, 1.775, 15.827], [4.141, 4.788, 17.879], [2.112, 9.299, 19.993], [0.735, 1.346, 12.103], [8.116, 7.605, 15.981], [3.881, 4.886, 12.953]]}, "run_times": ["melt and quench of 2 cells with the learned potential PET-MAD, 64 runs (166 atoms): 1,975 to 5,824 s each on 4 vCPUs (AMD EPYC, Intel Xeon).", "r²SCAN relaxation, 127 runs (166 atoms): 112 to 1,187 s each on 16 vCPUs (AMD EPYC, Intel Xeon).", "HSE06 single point, 4 runs (166 atoms): 580 to 856 s each on 16 vCPUs (AMD EPYC, Intel Xeon)."]}